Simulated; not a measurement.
{"formula": "Y6Ga2S3", "space_group": "C2/m", "property": "orbital make-up of the electronic states", "method": {"name": "r²SCAN, with Löwdin's projections of the states", "program": "our DFT code", "known_error": "In our tests on 61 crystals, our DFT code and VASP agreed within 0.05 eV on a centre and 1 point on a share nine times in ten, but another choice of orbitals often changes a share by 10 to 60% of itself, and typically moves a centre by 0.1 eV, or by 0.3 for an early metal's d and 0.7 for a metal's p."}, "notes": ["Our DFT code projects the states on free atoms' orbitals, made orthogonal by Löwdin's method, and our own script averages over energy, so counts and shares are approximate.", "A shell's centre is the mean energy of the middle 80% of its filled states, over all its element's atoms, and its marks are the means around their 10% and 90% points. Its count includes its share of the bonds, so a formally empty shell has one too.", "Energies are from the Fermi level, and states are counted down to −17 eV. A shell may have gaps between its marks, so its centre is a mean and needn't be a level. Weight in a distant band can pull a mark far out, and the centre too.", "Densities of states are of both spins, and are converged to about 5%, except beside narrow peaks and in dips. Those at the Fermi level are averaged over about 0.1 eV, so beside a steep edge they take in its tail.", "The rest of the states lies in shells that aren't named, such as most elements' outer s, or in no orbital, as between the atoms. Most metals' empty p shells aren't projected on, so their neighbours' counts and shares take in part of that weight.", "The d shell of Y is wide enough to take in part of the neighbours' states, so its weight in the filled states and at the Fermi level can be too high."], "values": {"filled_shells": {"Y 4d": {"electrons_per_atom": 2.0, "centre_eV": -2.43, "lower_mark_eV": null, "upper_mark_eV": -0.2}, "Ga 4s": {"electrons_per_atom": 1.2, "centre_eV": -6.01, "lower_mark_eV": -6.8, "upper_mark_eV": -4.7}, "Ga 4p": {"electrons_per_atom": 2.5, "centre_eV": -1.26, "lower_mark_eV": -2.9, "upper_mark_eV": -0.4}, "S 3p": {"electrons_per_atom": 4.6, "centre_eV": -4.9, "lower_mark_eV": -5.8, "upper_mark_eV": -4.2}}, "states_at_the_fermi_level_per_eV_per_atom": 0.54, "mean_states_per_eV_per_atom_in_ranges_from_the_fermi_level": {"−1.5 to 0 eV": 0.67, "−0.3 to 0 eV": 0.65, "0 to 0.3 eV": 0.38, "0 to 1.5 eV": 0.48}, "shares_at_the_fermi_level_percent": {"Y 4d": 71, "Ga 4p": 17, "S 3p": 2, "the rest": 9}, "states_at_the_fermi_level_per_eV_per_atom_of_its_element": {"Y 4d": 0.7, "Ga 4s": 0.002, "Ga 4p": 0.52, "S 3p": 0.048}}, "structure": {"cell": {"a": 6.774, "b": 11.726, "c": 7.175, "beta": 108.4}, "sites": [["Y", "4i", 0.2544, 0, 0.261], ["Y", "8j", 0.2486, 0.166, 0.7423], ["Ga", "4g", 0, 0.1661, 0], ["S", "2c", 0, 0, 0.5], ["S", "4h", 0, 0.3318, 0.5]], "relaxed_in": "r²SCAN", "starting_structure": "a calculated one from the Alexandria database"}, "ground_state": {"method": "r²SCAN", "program": "our DFT code", "energy_above_hull_meV_per_atom": 87, "magnetic_order": "none"}, "notes_on_the_results": {"notes": ["Part of Y 4d lies far down, among the s bands, which pull its lower mark down to −7.9 eV, so that isn't given as a value.", "Within 1.5 eV of the Fermi level the density of states, per eV and atom and averaged over about 0.1 eV, is highest (0.91) at −1.15 eV. It stays above half of that from −1.68 to +0.08 eV, which reaches beyond those 1.5 eV. Within 1.5 eV of the Fermi level it is lowest (0.31) at +0.30 eV."]}, "run_times": {"this_property": ["Our DFT code, r²SCAN single point with density of states (11 atoms, 245 k-points, 1,440-point k-mesh for the density of states): 52 s on 16 vCPUs (AMD EPYC)."]}}